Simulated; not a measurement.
{"formula": "SrNb10SiO19", "space_group": "P6_3", "property": "relaxed structure and formation energy", "method": {"name": "r²SCAN", "program": "dft", "known_error": "On oxides and halides in our tests, it missed measured formation enthalpies by 0.07 eV per atom and volumes by 1% on average. Its competing phases and elements may have used any of our builds. Put on one zero, their energies agreed within 0.13 meV per atom in nine of ten, but about one magnetic run in fifty ended in another state."}, "notes": ["A learned potential took the relaxation's first steps, and DFT finished it. No distortion of lower symmetry was looked for, except any that an order of spins or orbitals brings, so the crystal may be unstable against one.", "The hull is built from a list of measured and predicted phases of these elements, in the same method. Most of those were relaxed by a learned potential and then loosely by DFT, which in a few left the potential's cell as it was.", "In our tests the cohesive energies of 22 transition metals missed by 0.4 eV per atom on average, and a compound carries its elements' errors in proportion.", "A label such as Nb1 counts that element's sites, in the structure's order.", "Our list of phases has no other structure of this formula, so none was compared.", "Its gap is called direct or indirect in the zone of the magnetic cell, which is twice as large as the crystal's primitive cell and folds its bands.", "r²SCAN can choose the wrong magnetic order, or give one to a crystal that really has none."], "caution": "Some of these results are doubtful; see the notes after them.", "structure": {"cell": {"a": 7.748, "c": 14.486}, "sites": [["Sr", "2b", "1/3", "2/3", 0.0033], ["Nb", "2b", "1/3", "2/3", 0.2708], ["Nb", "6c", 0.0474, 0.8194, 0.4316], ["Nb", "6c", 0.1142, 0.6394, 0.7656], ["Nb", "6c", 0.1352, 0.4501, 0.6041], ["Si", "2a", 0, 0, 0.2144], ["O", "2a", 0, 0, 0.3282], ["O", "6c", 0.0543, 0.7893, 0.0048], ["O", "6c", 0.0794, 0.8511, 0.6843], ["O", "6c", 0.0936, 0.6416, 0.5228], ["O", "6c", 0.1007, 0.5923, 0.1841], ["O", "6c", 0.1353, 0.4383, 0.8534], ["O", "6c", 0.1596, 0.4238, 0.3416]], "relaxed_in": "r²SCAN", "before_relaxation": {"source": "a guess, made by putting other elements into another crystal's structure, and relaxing or resizing it with learned potentials", "space_group": "P6_3", "cell": {"a": 7.779, "c": 14.409}, "sites": [["Sr", "2b", "1/3", "2/3", 0], ["Nb", "2b", "1/3", "2/3", 0.2711], ["Nb", "6c", 0.0473, 0.8192, 0.4324], ["Nb", "6c", 0.1142, 0.6415, 0.7664], ["Nb", "6c", 0.1335, 0.4516, 0.6035], ["Si", "2a", 0, 0, 0.2148], ["O", "2a", 0, 0, 0.33], ["O", "6c", 0.0558, 0.7912, 0.0041], ["O", "6c", 0.0813, 0.8547, 0.6843], ["O", "6c", 0.0967, 0.6421, 0.5199], ["O", "6c", 0.1001, 0.5853, 0.1828], ["O", "6c", 0.1312, 0.4388, 0.8542], ["O", "6c", 0.1627, 0.4222, 0.3415]]}}, "values": {"formation_energy_eV_per_atom": -2.77, "energy_above_hull_meV_per_atom": 0, "cohesive_energy_eV_per_atom": 6.79, "band_gap_eV": 0.56, "gap_is_direct": false, "least_direct_gap_eV": 0.57, "density_g_per_cm3": 5.95, "volume_Å3_per_atom": 12.15, "magnetic_order": "antiferromagnetic", "kind_of_order_is_decided_in_this_method": true, "net_moment_μB_per_formula_unit": 0.0, "dimensions_of_bonding": 3, "is_polar": true, "nearest_neighbours_Å": {"Si–O": 1.62, "Nb–O": 1.97, "Sr–O": 2.74}, "neighbours": {"Sr": "12 O at 2.74 to 3.07 Å [SrO₁₂ cuboctahedron]", "Nb1": "6 O (3 at 1.97 and 3 at 2.03 Å) [NbO₆ octahedron, angles 86 to 95°]", "Nb2": "6 O at 2.05 to 2.20 Å and 2 Nb at 2.80 Å [NbO₆ octahedron, angles 83 to 105°]", "Nb3 and Nb4": "5 O at 2.04 to 2.22 Å and 4 Nb at 2.78 to 2.87 Å [NbO₅ square pyramid]", "Si": "4 O (3 at 1.62 and 1 at 1.65 Å) [SiO₄ tetrahedron, angles 106 to 113°]", "O1": "1 Si at 1.65 Å and 3 Nb at 2.20 Å", "O2": "3 Nb (1 at 2.05, 1 at 2.06 and 1 at 2.22 Å) and 1 Sr at 2.76 Å", "O3": "1 Si at 1.62 Å and 2 Nb at 2.12 and 2.14 Å", "O4 and O5": "3 Nb at 2.03 to 2.10 Å and 1 Sr at 2.97 to 3.07 Å", "O6": "3 Nb (1 at 2.06, 1 at 2.08 and 1 at 2.11 Å) and 1 Sr at 2.74 Å", "O7": "3 Nb (1 at 1.97, 1 at 2.07 and 1 at 2.22 Å)"}, "shortest_distances_of_other_pairs_Å": {"Nb–Si": 3.41, "Sr–Nb": 3.58}, "lowest_mixture_of_other_formulas": [{"formula": "SrNb8O14", "space_group": "Pbam", "share_of_atoms": 0.742, "formation_energy_eV_per_atom": -2.769, "structure_is_from": "the Materials Project"}, {"formula": "Nb2O3", "space_group": "R-3", "share_of_atoms": 0.161, "formation_energy_eV_per_atom": -2.586, "structure_is_by_analogy": true}, {"formula": "SiO2", "space_group": "P3_221", "share_of_atoms": 0.097, "formation_energy_eV_per_atom": -3.021, "structure_is_from": "the Materials Project"}], "energy_above_that_mixture_meV_per_atom": -5}, "notes_on_the_results": {"notes": ["Through its 12 O, Sr shares faces with 7 Nb, edges with 3 Nb, and corners with 9 Nb. Through its 5 to 6 O, each Nb shares a face with 0 to 1 Sr, edges with 0 to 1 Sr and 1 to 3 Nb, and corners with 0 to 1 Sr, 6 to 7 Nb (Nb–O–Nb 84 to 175°) and 0 to 1 Si. Through its 4 O, Si shares corners with 9 Nb.", "The formation energy is relative to fcc Sr (ferromagnetic in r²SCAN, unlike the real metal; the moments lower that metal by about 8 meV per Sr atom), bcc Nb, diamond Si and O₂ molecules.", "The relaxed crystal is itself among the listed phases, one built by analogy with a form of BaNb₁₀SiO₁₉.", "Where a spin is spread over several atoms, as here, the gap in r²SCAN was typically about half of HSE06's in our tests."]}, "run_times": {"relaxation_and_ground_state": ["The learned potential PET-MAD, first guess at the structure, which DFT may not use (62 atoms): 24 s on 4 vCPUs (AMD EPYC).", "r²SCAN single point, 17 runs: from 20 s (62 atoms, 18 k-points, spin-polarised) to 6.6 min (124 atoms, 54 k-points, spin-polarised) on 16 vCPUs (AMD EPYC), summing to 31 min.", "r²SCAN relaxation (62 atoms, 32 k-points, spin-polarised, 8 steps): 79 s on 16 vCPUs (AMD EPYC).", "r²SCAN single point with band energies, 2 runs (124 atoms, 54 k-points, spin-polarised): 11 min (bands at 32 k-points) and 15 min (bands at 64 k-points) on 16 vCPUs (AMD EPYC).", "Together these used 16 vCPU-hours."]}}